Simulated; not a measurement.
{"title": "an adsorbed PtCl₃ taking Cl from the terrace, and leaving as PtCl₄, on Pt(111) with 6 Cl on the cell's terrace", "sort": "a metal adatom's uptake of a ligand, and its desorption", "process": "chemical etching, by neutral molecules or atoms in a vacuum, with no ions, light or solvent", "equation": "*PtCl₃ + *Cl → PtCl₄(g)", "notation": "A star marks an atom or group that is bound to the metal, and (g) one molecule in the gas. The adatom is written with every ligand that touches it, whether or not that also touches the terrace.", "surface": "Pt(111), with one Pt adatom as *PtCl₃, and 6 further Cl on the terrace in each cell (5.6 per nm²). A learned potential relaxed 240 arrangements, and DFT 3 of the lowest that have just those ligands on the adatom, a further Cl near it and a whole terrace. The lowest that kept those ligands and the terrace in DFT is used, and another form may be lower.", "series": [{"series": "A metal's adatom takes a ligand from the terrace and desorbs (the element that it takes: Cl; the atoms of that element that it already has: 3; its other ligands, which are O atoms: 0; the atoms of that element on the cell's terrace: 6)", "what_changes": "the metal and its face", "here": "Pt on Pt(111)"}, {"series": "A metal's adatom takes a ligand from the terrace and desorbs (the metal and its face: Pt on Pt(111); the element that it takes: Cl; its other ligands, which are O atoms: 0; the atoms of that element on the cell's terrace: 6)", "what_changes": "the atoms of that element that it already has", "here": 3}, {"series": "A metal's adatom takes a ligand from the terrace and desorbs (the metal and its face: Pt on Pt(111); the element that it takes: Cl; the atoms of that element that it already has: 3; its other ligands, which are O atoms: 0)", "what_changes": "the atoms of that element on the cell's terrace", "here": 6}], "method": {"slab": "The slab was cut from the bulk crystal, with 4 atomic layers. The lowest 2 are held at the bulk's places. For this record DFT relaxed all but the 32 held atoms of the slab's 74 (Pt₆₅Cl₉), in a periodic cell of 11.10 by 11.10 Å at 120° (1.07 nm²) that is 25 Å high.", "dft": "Plane-wave PAW DFT, with a cutoff of 570 eV (around which the plane waves fade out), a 3×3 mesh of k-points centred on Γ, Gaussian smearing of 0.2 eV and a dipole correction. Each gas is one molecule in a box, at the same cutoff. Structures were converged on r²SCAN+rVV10's own forces, to 0.03 eV/Å unless a doubt says otherwise, by our optimiser, in which a learned potential only chooses the next point. Each energy is then a single point with a search for lower electronic states, magnetic ones included. The values in rev-vdW-DF2 and RPBE are such single points on r²SCAN+rVV10's structures, and not those methods' own minima or saddles. RPBE has no dispersion term, so can put a state that dispersion binds, as it does a large adsorbed molecule, far too high.", "search": "Paths were searched with the potential PET-MAD (PET-MAD-S 1.6, learned from r²SCAN without spin), with D3(BJ) added. From 6 choices of reacting atoms it relaxed 430 poses with the bonds half made, tried to climb from 32 of them to saddles, and drove the bonds from 40 other starts, and found 42 paths, repeats included. The choices were of these sorts: with Cl pulled along the terrace; with Cl pulled off the terrace. 8 of the lowest paths were then tried in DFT. The record gives the lowest, preferring those without side reactions. Each saddle has a negative curvature in DFT, and was followed down on both sides. A lower path, or another reaction altogether, may exist. Beside those counts, a second search from 58 new starts, with another learned potential, offered DFT two further paths. A further search with the first potential set a terrace's Cl down all around the group, and pulled it in from 8 places where it came to rest. That gave no path, or none that looked clearly better, for DFT to follow. The path leaves out a move of over 1 Å on the terrace. So a learned potential tried 202 hops, turns and uptakes, in search of a whole route, with any minima that the terrace's symmetry or an exchange of like atoms relates taken as one. DFT sized 1 route, by a few steps of relaxation at new minima, and across the proposed modes of new saddles.", "zero_point_terms": "They are harmonic, from the vibrations of 9 atoms at and around the reacting bonds, with all the others held.", "warnings": "The optimiser's points go through the program's interface for dynamics, which can warn of a trajectory's energy whenever the search jumps to an unrelated structure. A real change of electronic state at a given structure shows against its single point, and is then listed as a doubt."}, "known_errors": ["This sort of step hasn't been checked against measurements. In a related check of 14 measured bonds of H, O, Cl and I atoms to metals, r²SCAN+rVV10 overbound by a mean 12% (28% in the four with a halogen), where RPBE erred by 5%.", "In 25 such steps whose site and path were searched again, from other seeds and harder, the barrier moved by a mean 0.09 eV (16%). It fell by 0.1 to 0.2 eV in four, and rose by 0.1 to 0.5 eV in six. ", "Energies are electronic ones, extrapolated to no smearing, with no zero-point, thermal or entropy terms and no spin–orbit coupling. They hold for this slab and coverage, and the slab's size wasn't varied for this case.", "The adatom stands for one that a step edge, an ion or earlier etching has supplied, and the cost of making it isn't included. Real metals often etch through a thicker reacted layer, or as dimers and trimers, which weren't calculated."], "doubts": ["The leaving molecule has an open shell, for which semilocal DFT without spin–orbit coupling is less sure. That bears only on the energies to the gas.", "Some of these results are doubtful; see the notes after them."], "reacting_bonds": {"mechanism_searched": "The adatom binds one more Cl, which may also stay bound to the terrace. The path ends at the adsorbed PtCl₄, if that has a minimum, and the desorption is then given only as an energy.", "bonds_to_form": ["Pt65–Cl69"], "bonds_free_to_break_or_stay": ["Pt63–Cl69"]}, "outcome": "One saddle was found on the path. The step's largest rise is from the surface before the step to the products apart. The barrier counts from before a move of 1.6 Å to the path's start, whose own saddle wasn't located. At the path's end the new ligand is on 1 terrace atom.", "values": [{"quantity": "barrier", "definition": "The energy of the saddle less that of the surface before the step. The path itself starts 0.31 eV above the latter, and no saddle between those two was converged.", "eV": {"r²SCAN+rVV10": 0.56, "rev-vdW-DF2": 0.51, "RPBE": 0.66}, "agreement": "The slab's 2 methods with dispersion span 0.05 eV, or 9% of r²SCAN+rVV10's value.", "zero_point_term_to_add_eV": {"r²SCAN+rVV10": -0.01}}, {"quantity": "reverse barrier", "definition": "The energy of the saddle less that of the path's end.", "eV": {"r²SCAN+rVV10": 0.43, "rev-vdW-DF2": 0.36, "RPBE": 0.24}, "agreement": "The slab's 2 methods with dispersion span 0.07 eV, or 16% of r²SCAN+rVV10's value.", "zero_point_term_to_add_eV": {"r²SCAN+rVV10": -0.02}}, {"quantity": "largest rise", "definition": "Each method's own largest rise from one state to a later one, between the reactants and the products, among the states that it calculated. In r²SCAN+rVV10 it's from the surface before the step to the products apart.", "eV": {"r²SCAN+rVV10": 4.45, "rev-vdW-DF2": 3.88, "RPBE": 1.73}, "agreement": "The slab's 2 methods with dispersion span 0.57 eV, or 13% of r²SCAN+rVV10's value.", "zero_point_term_to_add_eV": {"r²SCAN+rVV10": -0.03}}, {"quantity": "reaction energy", "definition": "The energy of the products apart less that of the surface before the step. It's negative where the step releases energy. The surface after is the lowest of 3 relaxed forms.", "eV": {"r²SCAN+rVV10": 4.45, "rev-vdW-DF2": 3.88, "RPBE": 1.73}, "agreement": "The slab's 2 methods with dispersion agree on the sign, and span 0.57 eV, or 13% of r²SCAN+rVV10's value. RPBE, without dispersion, has the same sign as r²SCAN+rVV10.", "zero_point_term_to_add_eV": {"r²SCAN+rVV10": -0.03}}, {"quantity": "reaction energy before anything leaves", "definition": "The energy of the path's end less that of the surface before the step. The path's end may not be the adsorbed product's lowest form.", "eV": {"r²SCAN+rVV10": 0.12, "rev-vdW-DF2": 0.15, "RPBE": 0.42}, "agreement": "The slab's 2 methods with dispersion agree on the sign, and span 0.03 eV, or 25% of r²SCAN+rVV10's value. RPBE, without dispersion, has the same sign as r²SCAN+rVV10.", "zero_point_term_to_add_eV": {"r²SCAN+rVV10": 0.0}}, {"quantity": "desorption energy of what leaves", "definition": "The energy of the products apart less that of the path's end. It includes the surface's relaxation afterwards, and no barrier to it was searched for. The path's end may not be the adsorbed product's lowest form.", "eV": {"r²SCAN+rVV10": 4.32, "rev-vdW-DF2": 3.73, "RPBE": 1.31}, "agreement": "The slab's 2 methods with dispersion agree on the sign, and span 0.59 eV, or 14% of r²SCAN+rVV10's value. RPBE, without dispersion, has the same sign as r²SCAN+rVV10.", "zero_point_term_to_add_eV": {"r²SCAN+rVV10": -0.03}}, {"quantity": "reaction energy to the lowest adsorbed product found", "definition": "The energy of the lowest adsorbed product of a separate search, to which no path was calculated, less that of the surface before the step. In it the adatom is on 1 terrace atom, and has Cl at 2.29 Å (on 1 terrace atom), Cl at 2.31 Å (on 1 terrace atom), Cl at 2.32 Å (on 1 terrace atom) and Cl at 2.33 Å (on 1 terrace atom).", "eV": {"r²SCAN+rVV10": -0.05, "rev-vdW-DF2": -0.02, "RPBE": 0.38}, "agreement": "The slab's 2 methods with dispersion agree on the sign, and span 0.03 eV. RPBE, without dispersion, has the opposite sign to r²SCAN+rVV10."}, {"quantity": "desorption energy from the lowest adsorbed product found", "definition": "The energy of the products apart less that of this adsorbed product. No barrier to it was searched for.", "eV": {"r²SCAN+rVV10": 4.5, "rev-vdW-DF2": 3.91, "RPBE": 1.36}, "agreement": "The slab's 2 methods with dispersion agree on the sign, and span 0.59 eV, or 13% of r²SCAN+rVV10's value. RPBE, without dispersion, has the same sign as r²SCAN+rVV10."}], "rate_constants": {"about": "log₁₀ of rates in s⁻¹ over one saddle at one site, by harmonic transition-state theory. Each takes its method's energies, and r²SCAN+rVV10's quantum vibrations of the atoms that the zero-point terms cover, with those under 50 cm⁻¹ raised to that. The spread is that of the methods with dispersion. It isn't the whole error, since tunnelling, other paths, anharmonic motion and the other atoms' entropy are left out. None is given where a barrier is too low for the theory, or from a molecule that the method binds by under 3kT. They haven't been checked against measurements, and aren't rates of growth or etching.", "tables": [{"of": "From the surface before the step over the saddle. The products lie above this saddle, so the whole step can be far slower.", "rates": [{"celsius": 25, "log10_per_second": {"r²SCAN+rVV10": 3.3, "rev-vdW-DF2": 4.1, "RPBE": 1.5}, "spread_in_decades": 0.8}, {"celsius": 250, "log10_per_second": {"r²SCAN+rVV10": 7.3, "rev-vdW-DF2": 7.7, "RPBE": 6.3}, "spread_in_decades": 0.4}, {"celsius": 600, "log10_per_second": {"r²SCAN+rVV10": 9.4, "rev-vdW-DF2": 9.7, "RPBE": 8.8}, "spread_in_decades": 0.3}]}, {"of": "Backwards from the path's end over the saddle.", "rates": [{"celsius": 25, "log10_per_second": {"r²SCAN+rVV10": 5.6, "rev-vdW-DF2": 6.9, "RPBE": 8.9}, "spread_in_decades": 1.3}, {"celsius": 250, "log10_per_second": {"r²SCAN+rVV10": 8.8, "rev-vdW-DF2": 9.5, "RPBE": 10.6}, "spread_in_decades": 0.7}, {"celsius": 600, "log10_per_second": {"r²SCAN+rVV10": 10.4, "rev-vdW-DF2": 10.9, "RPBE": 11.5}, "spread_in_decades": 0.5}]}]}, "notes": ["In the surface after the step the other adsorbed Cl atoms are in the lowest arrangement that was relaxed for this record, so the energies to the gas include their rearranging."], "states": {"about": "All of these are r²SCAN+rVV10's, unless a key names another method. An atom's number is its place in the cell, and a bonded neighbour is any atom within about 1.3 times the sum of the covalent radii, which at a saddle can be a mere contact. Energies count from the surface before the step, with any arriving gas far away. An imaginary wavenumber is from DFT's curvature along a direction that the optimiser's model gave, so its size is a lower limit. Atoms' moments are Hirshfeld's. Where a molecule has no bound empty level, its LUMO is a state of its box. A d band's centre is taken from 10 eV below the Fermi level to 5 eV above. The dipole is the whole cell's, and is positive where its positive end is on top.", "in_order": [{"state": "the surface before the step", "is": "a minimum", "energy_eV": 0.0, "lengths_Å": {"Pt65–Cl69": 3.91, "Pt63–Cl69": 2.37}, "bonded_neighbours_Å": {"Pt63": "Cl69 2.37, 9 Pt at 2.69 to 2.87", "Pt65": "Cl67 2.26, Cl66 2.27, Cl68 2.30, Pt53 2.65, Pt52 2.68", "Cl69": "Pt63 2.37, Pt51 2.41"}, "bader_charges_e": {"Pt63": 0.15, "Pt65": 0.57, "Cl69": -0.26}, "work_function_eV": 6.57, "d_band_centres_from_the_fermi_level_eV": {"Pt63": -2.85, "Pt65": -2.48}, "dipole_e_Å": -0.43}, {"state": "the path's start", "is": "a minimum", "energy_eV": 0.31, "lengths_Å": {"Pt65–Cl69": 3.22, "Pt63–Cl69": 2.38}, "other_bonds_since_the_reactants": "Pt51–Cl74, Pt52–Cl69, Pt59–Cl71, Pt60–Cl71 and Pt62–Cl74 formed, and Pt50–Cl74, Pt51–Cl69 and Pt59–Cl73 parted"}, {"state": "the saddle", "is": "a saddle", "energy_eV": 0.56, "lengths_Å": {"Pt65–Cl69": 2.59, "Pt63–Cl69": 2.82}, "angles_deg": {"Pt63–Cl69–Pt65": 132}, "imaginary_wavenumber_per_cm": 78, "bonded_neighbours_Å": {"Pt63": "9 Pt at 2.72 to 2.83", "Pt65": "Cl67 2.26, Cl66 2.30, Cl68 2.31, Cl69 2.59, Pt53 2.72, Pt52 2.79", "Cl69": "Pt52 2.40, Pt65 2.59"}, "bader_charges_e": {"Pt63": 0.06, "Pt65": 0.65, "Cl69": -0.33}, "work_function_eV": 6.2, "dipole_e_Å": -0.22, "other_bonds_since_the_reactants": "Pt51–Cl74, Pt52–Cl69, Pt59–Cl71, Pt60–Cl71 and Pt62–Cl74 formed, and Pt50–Cl74, Pt51–Cl69 and Pt59–Cl73 parted"}, {"state": "the path's end", "is": "a minimum", "energy_eV": 0.12, "lengths_Å": {"Pt65–Cl69": 2.32, "Pt63–Cl69": 3.35}, "bonded_neighbours_Å": {"Pt63": "Cl70 2.38, 9 Pt at 2.70 to 2.83", "Pt65": "Cl67 2.27, Cl66 2.31, Cl68 2.32, Cl69 2.32, Pt53 2.75", "Cl69": "Pt65 2.32, Pt52 2.38"}, "bader_charges_e": {"Pt63": 0.13, "Pt65": 0.69, "Cl69": -0.32}, "work_function_eV": 5.97, "dipole_e_Å": -0.08, "other_bonds_since_the_reactants": "Pt51–Cl74, Pt52–Cl69, Pt60–Cl71 and Pt63–Cl70 formed, and Pt51–Cl69 parted"}, {"state": "the surface after the step", "is": "a minimum", "bonded_neighbours_Å": {"Pt63": "Cl73 2.45, 9 Pt at 2.70 to 2.99"}, "bader_charges_e": {"Pt63": 0.09}, "work_function_eV": 6.05, "dipole_e_Å": -0.13}, {"state": "the leaving gas", "is": "a molecule of PtCl₄", "lengths_Å": {"Pt65–Cl69": 2.23}, "bonded_neighbours_Å": {"Pt65": "Cl67 2.23, Cl69 2.23, Cl68 2.23, Cl66 2.23", "Cl69": "Pt65 2.23"}, "bader_charges_e": {"Pt65": 0.99, "Cl69": -0.25}, "moments_muB": {"molecule": 2.0, "Pt65": 0.81, "Cl66": 0.3, "Cl67": 0.3, "Cl68": 0.3}, "homo_lumo_gap_eV": {"r²SCAN+rVV10": 0.42}}]}, "structures": {"about": "Positions in Å of the reacting groups and the atoms that hold them, with the vacuum along +z. The minima and saddles are r²SCAN+rVV10's. The slab is periodic in its plane, so two bonded atoms may be printed a cell apart.", "the path's start": "Pt49 0.02 6.40 12.87; Pt52 1.50 4.02 12.95; Pt53 2.83 6.42 12.88; Pt56 4.23 4.01 12.90; Pt63 0.02 1.56 12.75; Pt65 2.18 5.36 15.21; Cl66 0.14 6.42 15.20; Cl67 2.41 5.79 17.42; Cl68 4.14 4.16 15.23; Cl69 0.40 2.70 14.80", "the saddle": "Pt49 0.04 6.42 12.88; Pt52 1.48 4.00 12.89; Pt53 2.85 6.43 12.92; Pt56 4.22 4.02 12.92; Pt63 0.04 1.60 12.71; Pt65 2.11 5.29 15.28; Cl66 0.11 6.43 15.24; Cl67 2.92 6.68 16.86; Cl68 4.09 4.10 15.27; Cl69 0.74 3.11 14.99", "the path's end": "Pt49 0.01 6.43 12.98; Pt52 1.38 3.98 12.88; Pt53 2.77 6.38 12.89; Pt56 4.17 4.03 12.95; Pt63 0.02 1.61 12.76; Pt65 2.30 5.59 15.48; Cl66 0.26 6.68 15.35; Cl67 3.42 7.48 16.03; Cl68 4.24 4.33 15.33; Cl69 1.14 3.60 15.21"}, "notes_on_the_results": {"doubts": ["The program warned of the electronic state or energy of the lowest adsorbed product (unconfirmed nonmagnetic state).", "The program warned of the electronic state or energy of the surface before the step (unconfirmed nonmagnetic state).", "The program warned of the electronic state or energy of the path's start (unconfirmed nonmagnetic state).", "The program warned of the electronic state or energy of the saddle (unconfirmed nonmagnetic state).", "The program warned of the electronic state or energy of the path's end (unconfirmed nonmagnetic state).", "The program warned of the electronic state or energy of the surface after the step (unconfirmed nonmagnetic state)."]}, "run_times": ["search for an adatom's site with the learned potential PET-MAD and D3(BJ), 2 runs (74 atoms): 428 to 446 s each on 16 vCPUs (AMD EPYC, Intel Xeon).", "r²SCAN+rVV10 relaxation, with the learned potential PET-MAD choosing the steps, 11 runs (69 to 74 atoms): 112 to 377 s each on 16 vCPUs (AMD EPYC, Intel Xeon, Intel Xeon 6975P-C).", "r²SCAN+rVV10 single point, with a search for lower electronic states, 13 runs (69 to 74 atoms): 1,318 to 7,861 s each on 16 vCPUs (AMD EPYC, Intel Xeon).", "r²SCAN+rVV10 relaxations of a molecule in the DFT code, from several shapes and spins (5 atoms): 2,274 s on 8 vCPUs (AMD EPYC).", "starts for a second search with the learned potential PET-MAD and D3(BJ), 2 runs (74 atoms): 377 to 576 s each on 8 vCPUs (AMD EPYC).", "searches for saddles and their ends with a learned potential, and not DFT, 7 runs (74 atoms): 22 to 64 s each on one shared H100.", "single points on a second search's paths with the learned potential PET-MAD and D3(BJ), 2 runs (74 atoms): 59 to 84 s each on 4 vCPUs (AMD EPYC, Intel Xeon).", "search for the step's paths with the learned potential PET-MAD and D3(BJ), 2 runs (74 atoms): 1,690 to 1,935 s each on 16 vCPUs (AMD EPYC).", "r²SCAN+rVV10 search for saddles and their ends in the DFT code, with the learned potential PET-MAD choosing the steps (74 atoms): 8,198 s on 16 vCPUs (Intel Xeon).", "relaxations with the learned potential PET-MAD and D3(BJ) (69 atoms): 231 s on 8 vCPUs (Intel Xeon).", "r²SCAN+rVV10 relaxation of a molecule in the DFT code, with the learned potential PET-MAD choosing the steps, 3 runs (5 atoms): 110 to 381 s each on 8 vCPUs (AMD EPYC).", "r²SCAN+rVV10 single point of a molecule in the DFT code, with a search for lower electronic states, 3 runs (5 atoms): 45 to 78 s each on 8 vCPUs (AMD EPYC).", "rev-vdW-DF2 single point of a molecule in the DFT code, with a search for lower electronic states (5 atoms): 48 s on 8 vCPUs (AMD EPYC).", "RPBE single point of a molecule in the DFT code, with a search for lower electronic states (5 atoms): 296 s on 8 vCPUs (Intel Xeon).", "rev-vdW-DF2 single point, with a search for lower electronic states, 2 runs (74 atoms): 326 to 551 s each on 16 vCPUs (AMD EPYC, Intel Xeon).", "RPBE single point, with a search for lower electronic states, 2 runs (74 atoms): 349 to 533 s each on 16 vCPUs (AMD EPYC, Intel Xeon).", "rev-vdW-DF2 single points on 3 structures in the DFT code, with a search for lower electronic states (74 atoms): 1,232 s on 16 vCPUs (AMD EPYC).", "RPBE single points on 3 structures in the DFT code, with a search for lower electronic states (74 atoms): 856 s on 16 vCPUs (AMD EPYC).", "r²SCAN+rVV10 force constants by finite differences in the DFT code, 4 runs (69 to 74 atoms): 1,456 to 4,283 s each on 16 vCPUs (AMD EPYC, Intel Xeon).", "r²SCAN+rVV10 force constants by finite differences in the DFT code (5 atoms): 255 s on 8 vCPUs (AMD EPYC).", "search for paths from an adatom's other sides with the learned potential PET-MAD and D3(BJ) (74 atoms): 1,202 s on 16 vCPUs (AMD EPYC).", "relaxations with a learned potential, and not DFT (74 atoms): 1 s on one shared H100.", "r²SCAN+rVV10 rough relaxation of a proposed saddle across its mode in the DFT code, with the learned potential PET-MAD choosing the steps, 4 runs (74 atoms): 93 to 147 s each on 16 vCPUs (AMD EPYC, Intel Xeon).", "r²SCAN+rVV10 rough relaxation of a proposed minimum in the DFT code, with the learned potential PET-MAD choosing the steps, 3 runs (74 atoms): 93 to 186 s each on 16 vCPUs (AMD EPYC)."]}